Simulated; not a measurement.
{"formula": "Mg6ZrBi", "space_group": "Amm2", "property": "optical response and colour of a metal", "method": {"name": "r²SCAN", "program": "dft", "known_error": "In our tests on 21 metals, its reflectance near 633 nm missed the measured one by 4 percentage points in the median, but by 19 to 28 in copper, TiN and AuAl₂, and in an earlier test by 38 in VN."}, "notes": ["The spectrum is that of independent particles, without local fields or spin–orbit coupling. The free electrons' damping isn't calculated, but taken as 0.1 eV. The transitions between bands are smeared by 0.1 eV, and their lifetimes, which would smooth peaks and dips, are left out.", "A reflectance is a flat surface's at normal incidence, and the colour is that of its mirror reflection in daylight. They and ε are means over polarisations. The film is free-standing and has that mean ε, and the sunlight is AM1.5G. The sphere is far smaller than the wavelength, and a value for a range is a mean over photon energy. The dip is the lowest clear local minimum from 390 to 750 nm, and its place is only rough.", "The lowest plasmon is taken as the first energy at which ε₁ rises through zero with an ε₂ under 2, or under 5 if that zero is sharp. The strongest peak of energy loss can lie far higher. Over 8 eV ε₁ often grazes zero, so the plasmon can be many eV wide, and another zero could have counted. Its energy hasn't been tested against measurement."], "structure": {"cell": {"a": 4.694, "b": 7.87, "c": 9.956}, "sites": [["Mg", "2a", 0, 0, 0], ["Mg", "2b", 0.5, 0, 0.2148], ["Mg", "4d", 0, 0.2332, 0.7166], ["Mg", "4e", 0.5, 0.2195, 0.9305], ["Zr", "2a", 0, 0, 0.4388], ["Bi", "2b", 0.5, 0, 0.649]], "relaxed_in": "r²SCAN", "starting_structure": "a calculated one from the Alexandria database"}, "values": {"unscreened_plasma_energy_of_free_electrons_eV": 2.33, "least_unscreened_plasma_energy_over_polarisations_eV": 1.92, "polarisation_of_plasmon_and_onset": "along a", "lowest_plasmon_eV": 12.3, "interband_onset_eV": null, "reflectance_percent": {"450 nm": 63, "550 nm": 61, "633 nm": 64, "650 nm": 64}, "permittivity_at_633_nm": {"ε1": -7.0, "ε2": 30}, "dip_in_reflectance": {"wavelength_nm": 560, "reflectance_percent": 61}, "interband_ε2": {"0.5 eV": 63, "0.75 eV": 55, "1 eV": 44, "1.25 eV": 47, "1.5 eV": 39, "2 eV": 28, "3 eV": 17, "5 eV": 3.6}, "plasmonic_quality_−ε1/ε2_at_633_nm": 0.24, "colour_CIELAB": {"L*": 83, "a*": 2, "b*": -1, "C*": 2}, "sunlight_absorbed_by_an_opaque_piece_percent": 36, "daylight_through_a_10_nm_film_percent": 17, "width_of_hyperbolic_range_eV": 0.0, "absorption_of_a_small_sphere_in_water_um2_per_um3": {"400 to 700 nm": 12, "700 to 1350 nm": 3.4}, "mean_interband_ε2_from_800_to_2500_nm": 49}, "ground_state": {"method": "r²SCAN", "program": "dft", "energy_above_hull_meV_per_atom": 114, "magnetic_order": "none"}, "notes_on_the_results": {"notes": ["The free electrons' plasma energy is 2.33 eV (2.5 along a, 1.9 along b and 2.5 along c). The plasmon is given for light polarised along a, where the crystal conducts best. That polarisation's ε₁ first rises through zero at 0.21 eV, but with an ε₂ of 108 that is too damped to count as a plasmon. The lowest zero that is sharp, or has little loss, is the plasmon at 12.30 eV.", "Up to 8 eV, the mean ε₂ of the transitions between bands has a local peak of 65 at 0.6 eV. For light polarised along a, the ε₂ of the transitions between bands is already over 1 at 0.3 eV, the lowest energy that is looked at, so no onset is given. A clear window, in which it stays under 1 just above the plasmon, is looked for only where the plasmon lies under 5 eV.", "The absorption of a small sphere of it in water has no strong, clear peak between 0.5 and 5 eV, but rises to 113 μm² per μm³ by 5 eV. The sphere's plasmon needs ε₁ near −3.5 and a small ε₂.", "From 0.64 eV to 1.65 eV, ε₁ is negative for one polarisation and positive for another. But to count as hyperbolic it has to be larger in size than ε₂ in both, and no such range is 0.05 eV wide. Within that stretch it comes nearest at 1.40 eV, where ε is −0.60 + 36i along a, 11 + 55i along b and −6.2 + 40i along c."]}, "run_times": {"this_property": ["r²SCAN single point with independent-particle optics (8 atoms, 336 k-points, 168-point k-mesh for the optics, 101 bands, k·p interpolation between the k-points): 2.2 min on 4 vCPUs (Intel Xeon)."]}}